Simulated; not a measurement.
{"formula": "Ba3GdInS6", "space_group": "R-3c", "property": "magnetic ground state among collinear orders", "method": {"name": "r²SCAN+rVV10", "program": "dft", "known_error": "On compounds whose moments are Gd's in our tests, it told rightly whether a magnet has a net moment or is an antiferromagnet in 74 of 88, and gave a net moment to 14 of the 68 antiferromagnets. Its competing phases and elements may have used one too. Put on one zero, their energies agreed within 0.13 meV per atom in nine of ten, but about one magnetic run in fifty ended in another state."}, "notes": ["The moments are spins alone, and a site's is that within a sphere whose radius is about 0.4 of its atom's shortest bond.", "This is the lowest state found from five collinear starts.", "The gap in r²SCAN+rVV10 is typically 20 to 30% too narrow, by our tests."], "caution": "Some of these results are doubtful; see the notes after them.", "values": {"magnetic_order": "ferromagnetic", "kind_of_order_is_decided_in_this_method": false, "net_moment_μB_per_formula_unit": 7.0, "magnetisation_T": 0.28, "site_moments_μB": {"Gd": 6.97}}, "structure": {"cell": {"a": 12.107, "c": 13.84}, "sites": [["Ba", "18e", 0.3805, 0, 0.25], ["Gd", "6a", 0, 0, 0.25], ["In", "6b", 0, 0, 0], ["S", "36f", 0.0274, 0.1841, 0.3836]], "relaxed_in": "r²SCAN+rVV10", "starting_structure": "a measured one from the Crystallography Open Database"}, "ground_state": {"method": "r²SCAN+rVV10", "program": "dft", "energy_above_hull_meV_per_atom": 0}, "notes_on_the_results": {"notes": ["The lowest orders that were compared lie within 1 meV per magnetic atom of each other, so in this method the crystal would order only below about 10 K, if at all, unless other pairs of spins couple more strongly.", "The magnetic order is undecided, since the lowest states are too close to rank with confidence. One of them has opposed spins and no net moment, and the values are for another."]}}